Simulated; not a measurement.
{"title": "COF₂ breaking its C–F bond, on bare Si(111), with adatoms and rest atoms (2×2)", "sort": "an etchant's dissociation", "process": "chemical etching, by neutral molecules or atoms in a vacuum, with no ions, light or solvent", "equation": "the surface + COF₂(g) → COF (on 1 Si) + F (on 1 Si)", "notation": "A star marks an atom that is bound to the rest of the solid, a dot a dangling bond, and (g) one molecule or atom in the gas.", "surface": "bare Si(111), with adatoms and rest atoms (2×2).", "molecules": ["COF₂, carbonyl fluoride"], "series": [{"series": "A molecule breaks one of its bonds on a bare surface (the surface: bare Si(111), with adatoms and rest atoms (2×2))", "what_changes": "the etchant", "here": "COF₂"}, {"series": "A molecule breaks one of its bonds on a bare surface (the etchant: COF₂)", "what_changes": "the surface and its site", "here": "bare Si(111), with adatoms and rest atoms (2×2)"}], "method": {"slab": "The slab was cut from the bulk crystal, with 3 bilayers, adatoms on T4 sites and an H-capped back. The lowest bilayer and its H are held. For this record DFT relaxed all but the 36 held atoms of the slab's 87 (Si₇₅H₁₂), in a periodic cell of 13.31 by 13.31 Å at 120° (1.54 nm²) that is 25 Å high.", "dft": "Plane-wave PAW DFT, with a cutoff of 570 eV (around which the plane waves fade out), a 2×2 mesh of k-points shifted from Γ by 0.5 and 0.5 of a step, Gaussian smearing of 0.01 eV and a dipole correction. Each gas is one molecule in a box, at the same cutoff. Structures were converged on r²SCAN+rVV10's own forces, to 0.03 eV/Å unless a doubt says otherwise, by our optimiser, in which a learned potential only chooses the next point. Each energy is then a single point with a search for lower electronic states, magnetic ones included. The values in HSE06-D3(BJ), rev-vdW-DF2 and RPBE are such single points on r²SCAN+rVV10's structures, and not those methods' own minima or saddles. RPBE has no dispersion term, so can put a state that dispersion binds, as it does a large adsorbed molecule, far too high.", "search": "Paths were searched with the potential PET-MAD (PET-MAD-S 1.6, learned from r²SCAN without spin), with D3(BJ) added. From 4 choices of reacting atoms it relaxed 104 poses with the bonds half made, tried to climb from 16 of them to saddles, and drove the bonds from 10 other starts, and found 9 paths, repeats included. The choices were of these sorts: with only F drawn to Si; with F drawn to Si and C to Si. 3 of the lowest paths were then tried in DFT. The record gives one that runs downhill from the gas if there is one, and otherwise the lowest, preferring those without side reactions. Each saddle has a negative curvature in DFT, and was followed down on both sides. A lower path, or another reaction altogether, may exist. Any barrier between the gas and the path's start wasn't searched for in DFT. Beside those counts, a second search from 40 new starts, with another learned potential, offered DFT no further path. The lowest product was sought from poses of the whole gas, and then by 436 relaxations in another learned potential, with the fragments set down at random sites or as in like cases' products. DFT relaxed 4 of the forms that those searches gave, and 1 more, built by rule from this or like cases' products. The times that are listed leave out those searches' runs on the potentials.", "zero_point_terms": "They are harmonic, from the vibrations of 12 atoms at and around the reacting bonds, with all the others held.", "warnings": "The optimiser's points go through the program's interface for dynamics, which can warn of a trajectory's energy whenever the search jumps to an unrelated structure. A real change of electronic state at a given structure shows against its single point, and is then listed as a doubt."}, "known_errors": ["This sort of step hasn't been checked against measurements. Where 17 saddles from the same search were set against experiments, mostly for small molecules on silicon and metals, r²SCAN+rVV10's energy from the gas was off by 0.38 eV on average (70% of their mean size), and too low in 16.", "In a random 44 steps with a whole barrier, a harder search from another seed moved that by a mean 0.04 eV (3%), and lowered no highest saddle by over 0.05 eV, but in two it found only a barrier 0.3 or 0.5 eV (5 or 48%) higher. Of eight with a partial or stray path, it lowered one by 1.05 eV (75% of those barriers' mean). Of 11 with no barrier, it gave a saddle in one. ", "Energies are electronic ones, extrapolated to no smearing, with no zero-point, thermal or entropy terms and no spin–orbit coupling. They hold for this slab and coverage, and the slab's size wasn't varied for this case.", "The usual search tries only some starts, at nearby pairs of sites, so for a dissociation it can miss a much easier route, such as an attack from another side or by a farther atom."], "doubts": ["Some of these results are doubtful; see the notes after them."], "reacting_bonds": {"mechanism_searched": "One C–F bond parts. The halves were drawn towards open atoms of the surface, but are free to end anywhere, or to part further.", "site_and_mechanism": "with only F drawn to Si", "bonds_to_break": ["F90–C88"], "pairs_that_the_search_drew_together": ["Si62–F90"]}, "outcome": "One saddle was found on the path.", "values": [{"quantity": "barrier, for a later part of the step, with further reactions", "definition": "The energy of the saddle less that of the path's start. It isn't that of the equation as written, since other bonds have changed too (in the path's start, Si64–Si73 parted).", "eV": {"r²SCAN+rVV10": 1.07, "HSE06-D3(BJ)": 1.34, "rev-vdW-DF2": 0.84, "RPBE": 0.71}, "agreement": "The slab's 3 methods with dispersion span 0.50 eV, or 47% of r²SCAN+rVV10's value.", "zero_point_term_to_add_eV": {"r²SCAN+rVV10": -0.08}}, {"quantity": "saddle's energy from the gas, for a later part of the step", "definition": "The energy of the saddle less that of the reactants apart. It's negative where the saddle lies below the gas's level.", "eV": {"r²SCAN+rVV10": -0.57, "HSE06-D3(BJ)": -0.3, "rev-vdW-DF2": -0.6, "RPBE": 0.03}, "agreement": "The slab's 3 methods with dispersion agree on the sign, and span 0.30 eV, or 53% of r²SCAN+rVV10's value.", "zero_point_term_to_add_eV": {"r²SCAN+rVV10": -0.04}}, {"quantity": "reverse barrier, for a part of the step", "definition": "The energy of the saddle less that of the path's end.", "eV": {"r²SCAN+rVV10": 2.81, "HSE06-D3(BJ)": 3.04, "rev-vdW-DF2": 2.57, "RPBE": 2.81}, "agreement": "The slab's 3 methods with dispersion span 0.47 eV, or 17% of r²SCAN+rVV10's value.", "zero_point_term_to_add_eV": {"r²SCAN+rVV10": -0.04}}, {"quantity": "adsorption energy", "definition": "The energy of the adsorbed complex less that of the reactants apart. It's negative where the gas binds, before it reacts. Only places near the reacting sites were searched.", "eV": {"r²SCAN+rVV10": -0.27, "HSE06-D3(BJ)": -0.26, "rev-vdW-DF2": -0.23, "RPBE": 0.05}, "agreement": "The slab's 3 methods with dispersion agree on the sign, and span 0.04 eV, or 15% of r²SCAN+rVV10's value. RPBE, without dispersion, has the opposite sign to r²SCAN+rVV10.", "zero_point_term_to_add_eV": {"r²SCAN+rVV10": 0.01}}, {"quantity": "reaction energy", "definition": "The energy of the path's end less that of the reactants apart. It's negative where the step releases energy. The product is the minimum in which this path ends, and may not be the lowest.", "eV": {"r²SCAN+rVV10": -3.38, "HSE06-D3(BJ)": -3.33, "rev-vdW-DF2": -3.17, "RPBE": -2.78}, "agreement": "The slab's 3 methods with dispersion agree on the sign, and span 0.21 eV, or 6% of r²SCAN+rVV10's value. RPBE, without dispersion, has the same sign as r²SCAN+rVV10.", "zero_point_term_to_add_eV": {"r²SCAN+rVV10": 0.0}}], "notes": ["A separate search over sites and conformers found no product of this equation alone that lies more than 0.05 eV below this path's."], "states": {"about": "All of these are r²SCAN+rVV10's, unless a key names another method. An atom's number is its place in the cell, and a bonded neighbour is any atom within about 1.3 times the sum of the covalent radii, which at a saddle can be a mere contact. Energies count from the surface before the step, with any arriving gas far away. An imaginary wavenumber is from DFT's curvature along a direction that the optimiser's model gave, so its size is a lower limit. Stiff vibrations are the harmonic ones above 1300 cm⁻¹, of the atoms around the reacting bonds alone. Bader's charges are left out where their basins were doubtful, and on a slab with covalent bonds between like atoms, where their signs can mislead. Löwdin's are on another scale, and are too positive by the electrons that their orbitals miss, as their mean shows. Atoms' moments are Hirshfeld's. A slab's gap and edges are those of the whole thin slab at its k-points, surface states and underside included, so they aren't the material's own. Those points omit Γ, so they can overstate even the slab's gap, and serve only to compare states. Where a molecule has no bound empty level, its LUMO is a state of its box. The dipole is the whole cell's, and is positive where its positive end is on top.", "in_order": [{"state": "the surface before the step", "is": "a minimum", "bonded_neighbours_Å": {"Si62": "Si59 2.35, Si51 2.35, Si50 2.35"}, "loewdin_charges_e": {"Si62": -0.18, "mean of all atoms": 0.04}, "gap_eV": {"r²SCAN+rVV10": 0.81, "HSE06-D3(BJ)": 1.13}, "band_edges_from_the_vacuum_eV": {"r²SCAN+rVV10": {"highest_filled": -5.11, "lowest_empty": -4.31}, "HSE06-D3(BJ)": {"highest_filled": -5.25, "lowest_empty": -4.11}}, "dipole_e_Å": -0.2}, {"state": "the arriving gas", "is": "a molecule of COF₂", "lengths_Å": {"F90–C88": 1.32}, "stiff_vibrations_per_cm": [1957], "bonded_neighbours_Å": {"C88": "O89 1.17, F91 1.32, F90 1.32", "F90": "C88 1.32"}, "loewdin_charges_e": {"C88": 1.0, "F90": -0.2, "mean of all atoms": 0.07}, "homo_lumo_gap_eV": {"r²SCAN+rVV10": 7.52, "HSE06-D3(BJ)": 9.08}}, {"state": "the adsorbed complex", "is": "a minimum off the path, the lowest that was found with the gas whole, which may lie at another site", "energy_eV": -0.27, "lengths_Å": {"F90–C88": 1.32, "C88–Si67": 3.39, "O89–Si73": 3.33}, "stiff_vibrations_per_cm": [1929], "bonded_neighbours_Å": {"Si67": "Si55 2.35, Si52 2.35, Si53 2.35", "Si73": "Si49 2.40, Si64 2.46, Si65 2.46, Si61 2.48", "C88": "O89 1.17, F91 1.31, F90 1.32", "O89": "C88 1.17", "F90": "C88 1.32"}, "loewdin_charges_e": {"Si67": -0.22, "Si73": 0.18, "C88": 0.98, "O89": -0.33, "F90": -0.2, "mean of all atoms": 0.05}, "gap_eV": {"r²SCAN+rVV10": 0.81, "HSE06-D3(BJ)": 1.14}, "dipole_e_Å": -0.19}, {"state": "the path's start", "is": "a minimum", "energy_eV": -1.64, "lengths_Å": {"F90–C88": 1.38, "Si62–F90": 2.74}, "bonded_neighbours_Å": {"Si62": "C88 1.96, Si50 2.33, Si59 2.33, Si51 2.34", "C88": "O89 1.36, F91 1.38, F90 1.38, Si62 1.96", "F90": "C88 1.38"}, "loewdin_charges_e": {"Si62": 0.26, "C88": 0.61, "F90": -0.28, "mean of all atoms": 0.04}, "moments_muB": {"cell": 0.0, "Si64": -0.48, "Si73": 0.43}, "gap_eV": {"r²SCAN+rVV10": 0.57, "HSE06-D3(BJ)": 0.89}, "dipole_e_Å": -0.42, "other_bonds_since_the_reactants": "Si62–C88 and Si73–O89 formed, and Si49–Si73 and Si64–Si73 parted"}, {"state": "the saddle", "is": "a saddle", "energy_eV": -0.57, "lengths_Å": {"F90–C88": 1.62, "Si62–F90": 2.62}, "imaginary_wavenumber_per_cm": 140, "stiff_vibrations_per_cm": [1578], "bonded_neighbours_Å": {"Si62": "C88 1.93, Si50 2.32, Si51 2.33, Si59 2.33", "C88": "O89 1.22, F91 1.41, F90 1.62, Si62 1.93", "F90": "C88 1.62"}, "loewdin_charges_e": {"Si62": 0.28, "C88": 0.58, "F90": -0.45, "mean of all atoms": 0.05}, "gap_eV": {"r²SCAN+rVV10": 0.79, "HSE06-D3(BJ)": 1.12}, "dipole_e_Å": -0.85}, {"state": "the path's end", "is": "a minimum", "energy_eV": -3.38, "lengths_Å": {"F90–C88": 4.67, "Si62–F90": 5.34}, "stiff_vibrations_per_cm": [1820], "bonded_neighbours_Å": {"Si62": "C88 1.93, Si50 2.33, Si51 2.33, Si59 2.34", "C88": "O89 1.18, F91 1.38, Si62 1.93", "F90": "Si74 1.60"}, "loewdin_charges_e": {"Si62": 0.24, "C88": 0.48, "F90": -0.45, "mean of all atoms": 0.05}, "gap_eV": {"r²SCAN+rVV10": 0.72, "HSE06-D3(BJ)": 1.04}, "dipole_e_Å": -0.55, "other_bonds_since_the_reactants": "Si62–C88 and Si74–F90 formed"}]}, "structures": {"about": "Positions in Å of the reacting groups and the atoms that hold them, with the vacuum along +z. The minima and saddles are r²SCAN+rVV10's. The slab is periodic in its plane, so two bonded atoms may be printed a cell apart.", "the path's start": "Si50 4.46 0.03 13.77; Si51 1.13 1.90 13.90; Si59 1.08 -1.92 13.77; Si62 2.25 -0.05 14.52; Si73 3.80 -2.75 16.18; Si74 4.45 3.84 15.74; C88 2.41 -0.30 16.46; O89 3.01 -1.44 16.88; F90 3.10 0.77 17.00; F91 1.17 -0.24 17.04", "the saddle": "Si50 4.42 0.00 13.85; Si51 1.12 1.91 13.88; Si59 1.13 -1.90 13.87; Si62 2.24 0.01 14.64; Si73 4.43 -3.81 15.77; Si74 4.41 3.79 15.77; C88 2.52 -0.11 16.55; O89 3.25 -0.98 16.97; F90 3.15 1.38 16.67; F91 1.30 0.12 17.22", "the path's end": "Si50 4.47 0.03 13.88; Si51 1.12 1.96 13.89; Si59 1.10 -1.93 13.86; Si62 2.23 0.01 14.55; Si73 4.45 -3.85 15.75; Si74 4.45 3.85 15.94; C88 2.26 -0.14 16.47; O89 3.07 -0.67 17.15; F90 4.44 3.84 17.54; F91 1.14 0.40 17.05"}, "notes_on_the_results": {"doubts": ["The (2×2) pattern is a model of the real face's larger 7×7 reconstruction.", "By the path's start, Si49–Si73 and Si64–Si73 parted too. The search didn't ask for that, and the energies include it.", "One of the potential's lowest adsorbed complexes reacted as DFT relaxed it, by this step or another, so there may be a way with no barrier.", "The path starts from an adduct, with Si62–C88 formed already. No saddle was located for that, and any adsorption energy may be an adduct's.", "By the path's start Si73 has already moved by over 1 Å, with Si64–Si73 parted. No saddle was located for that, and one may lie higher."]}, "run_times": ["search for the step's paths with the learned potential PET-MAD and D3(BJ) (91 atoms): 2,623 s on 16 vCPUs (AMD EPYC).", "starts for a second search with the learned potential PET-MAD and D3(BJ) (91 atoms): 354 s on 8 vCPUs (AMD EPYC).", "searches for saddles and their ends with a learned potential, and not DFT (91 atoms): 95 s on one shared H100.", "r²SCAN+rVV10 relaxation, with the learned potential PET-MAD choosing the steps, 11 runs (87 to 91 atoms): 53 to 458 s each on 16 vCPUs (AMD EPYC, AMD EPYC 9755, Intel Xeon, Intel Xeon 6975P-C).", "r²SCAN+rVV10 single point, with a search for lower electronic states, 17 runs (87 to 91 atoms): 112 to 905 s each on 16 vCPUs (AMD EPYC, AMD EPYC 9755, Intel Xeon, Intel Xeon 6975P-C, Intel Xeon Platinum 8375C).", "r²SCAN+rVV10 relaxation of a molecule in the DFT code, with the learned potential PET-MAD choosing the steps (4 atoms): 18 s on 8 vCPUs (AMD EPYC).", "r²SCAN+rVV10 single point of a molecule in the DFT code, with a search for lower electronic states (4 atoms): 19 s on 8 vCPUs (AMD EPYC).", "r²SCAN+rVV10 search for saddles and their ends in the DFT code, with the learned potential PET-MAD choosing the steps, 2 runs (91 atoms): 1,793 to 9,113 s each on 16 vCPUs (AMD EPYC, Intel Xeon).", "rev-vdW-DF2 single point of a molecule in the DFT code, with a search for lower electronic states (4 atoms): 10 s on 8 vCPUs (AMD EPYC).", "RPBE single point of a molecule in the DFT code, with a search for lower electronic states (4 atoms): 6 s on 8 vCPUs (AMD EPYC).", "HSE06-D3(BJ) single point of a molecule in the DFT code, with a search for lower electronic states (4 atoms): 17 s on 8 vCPUs (AMD EPYC).", "rev-vdW-DF2 single point, with a search for lower electronic states, 2 runs (87 to 91 atoms): 83 to 123 s each on 16 vCPUs (AMD EPYC).", "RPBE single point, with a search for lower electronic states, 2 runs (87 to 91 atoms): 112 to 121 s each on 16 vCPUs (AMD EPYC, AMD EPYC 9755).", "HSE06-D3(BJ) single point, with a search for lower electronic states, 2 runs (87 to 91 atoms): 17 to 20 s each on one H100.", "rev-vdW-DF2 single points on 3 structures in the DFT code, with a search for lower electronic states (91 atoms): 542 s on 16 vCPUs (Intel Xeon).", "RPBE single points on 3 structures in the DFT code, with a search for lower electronic states (91 atoms): 232 s on 16 vCPUs (AMD EPYC).", "HSE06-D3(BJ) single points on 3 structures in the DFT code, with a search for lower electronic states (91 atoms): 56 s on one H100.", "r²SCAN+rVV10 force constants by finite differences in the DFT code, 5 runs (87 to 91 atoms): 793 to 5,873 s each on 16 vCPUs (AMD EPYC 9755).", "r²SCAN+rVV10 force constants by finite differences in the DFT code (4 atoms): 56 s on 8 vCPUs (AMD EPYC)."]}